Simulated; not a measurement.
{"formula": "MgPt7As2", "space_group": "I4/mmm", "property": "optical response and colour of a metal", "method": {"name": "r²SCAN", "program": "dft", "known_error": "In our tests on 21 metals, its reflectance near 633 nm missed the measured one by 4 percentage points in the median, but by 19 to 28 in copper, TiN and AuAl₂, and in an earlier test by 38 in VN."}, "notes": ["The spectrum is that of independent particles, without local fields or spin–orbit coupling. The free electrons' damping isn't calculated, but taken as 0.1 eV. The transitions between bands are smeared by 0.1 eV, and their lifetimes, which would smooth peaks and dips, are left out.", "A reflectance is a flat surface's at normal incidence, and the colour is that of its mirror reflection in daylight. They and ε are means over polarisations. The film is free-standing and has that mean ε, and the sunlight is AM1.5G. The sphere is far smaller than the wavelength, and a value for a range is a mean over photon energy.", "The lowest plasmon is taken as the first energy at which ε₁ rises through zero with an ε₂ under 2, or under 5 if that zero is sharp. The strongest peak of energy loss can lie far higher. Over 8 eV ε₁ often grazes zero, so the plasmon can be many eV wide, and another zero could have counted. Its energy hasn't been tested against measurement."], "values": {"unscreened_plasma_energy_of_free_electrons_eV": 5.28, "least_unscreened_plasma_energy_over_polarisations_eV": 5.1, "polarisation_of_plasmon_and_onset": "none, as they are those of the mean ε", "lowest_plasmon_eV": 17.2, "interband_onset_eV": null, "reflectance_percent": {"450 nm": 59, "550 nm": 61, "633 nm": 61, "650 nm": 61}, "permittivity_at_633_nm": {"ε1": -2.8, "ε2": 25}, "interband_ε2": {"0.5 eV": 44, "0.75 eV": 41, "1 eV": 41, "1.25 eV": 28, "1.5 eV": 29, "2 eV": 24, "3 eV": 13, "5 eV": 7.2}, "plasmonic_quality_−ε1/ε2_at_633_nm": 0.11, "colour_CIELAB": {"L*": 82, "a*": 0, "b*": 2, "C*": 2}, "sunlight_absorbed_by_an_opaque_piece_percent": 37, "daylight_through_a_10_nm_film_percent": 19, "width_of_hyperbolic_range_eV": 0.0, "absorption_of_a_small_sphere_in_water_um2_per_um3": {"400 to 700 nm": 14, "700 to 1350 nm": 4.5}, "mean_interband_ε2_from_800_to_2500_nm": 37}, "structure": {"cell": {"a": 3.944, "c": 20.923}, "sites": [["Mg", "2a", 0, 0, 0], ["Pt", "2b", 0, 0, 0.5], ["Pt", "4d", 0, 0.5, 0.25], ["Pt", "8g", 0, 0.5, 0.0956], ["As", "4e", 0, 0, 0.3298]], "relaxed_in": "r²SCAN", "starting_structure": "a guess, made by putting other elements into a known structure and scaling its cell"}, "ground_state": {"method": "r²SCAN", "program": "dft", "energy_above_hull_meV_per_atom": 53, "magnetic_order": "none"}, "notes_on_the_results": {"notes": ["The free electrons' plasma energy is 5.28 eV (5.1 across c and 5.6 along c). The mean ε₁ first rises through zero at 7.06 eV, but with an ε₂ of 4.8 that is too damped to count as a plasmon. With such a loss a zero counts only if its width is under a fifth of its energy, and this one's width is 3.55 eV. The lowest zero that is sharp, or has little loss, is the plasmon at 17.20 eV.", "The mean ε₂ of the transitions between bands is already over 1 at 0.3 eV, the lowest energy that is looked at, so no onset is given. A clear window, in which it stays under 1 just above the plasmon, is looked for only where the plasmon lies under 5 eV.", "At 633 nm, by axis, ε is 2.1 + 27i across c and −13 + 22i along c. Depending on the polarisation, it reflects 57% across c and 68% along c, a contrast of 11 points.", "The absorption of a small sphere of it in water has no strong, clear peak between 0.5 and 5 eV, but rises to 62 μm² per μm³ by 5 eV. The sphere's plasmon needs ε₁ near −3.5 and a small ε₂.", "From 1.30 eV to 2.13 eV, ε₁ is negative for one polarisation and positive for another, and that is the widest of several such stretches. But to count as hyperbolic it has to be larger in size than ε₂ in both, and no such range is 0.05 eV wide. Within that stretch it comes nearest at 1.60 eV, where ε is 6.1 + 25i across c and −20 + 36i along c."]}, "run_times": {"this_property": ["r²SCAN single point with independent-particle optics (10 atoms, 512 k-points, 168 bands, k·p interpolation between the k-points): 2.4 min on 4 vCPUs (AMD EPYC)."]}}